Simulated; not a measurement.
{"formula": "InTe2", "space_group": "C2/m", "property": "electric field gradients and quadrupole couplings", "method": {"name": "r²SCAN+rVV10", "program": "dft", "known_error": "In our tests on 74 crystals, 83 quadrupole couplings of various elements lay typically 10% from the measured ones, and within 25% four times in five, though small ones can be far off."}, "notes": ["The gradients are for atoms at rest. Vzz is the tensor's principal value of largest size. A coupling is the size of eQVzz/h, for the isotope's tabulated quadrupole moment Q (Stone, IAEA, INDC(NDS)-0833, 2021). A site's number counts its element's sites in the structure's order.", "Spin–orbit coupling is left out, which can move the gradients at and beside In and Te. In our tests it moved some heavy elements' by next to nothing, and Bi's in Bi₂Se₃ by over half."], "caution": "Some of these results are doubtful; see the notes after them.", "values": {"sites": {"In": {"Vzz_1e21_V_per_m2": 5.69, "asymmetry": 0.09, "Vzz_axis": "at 33° to its shortest bond (to Te)", "isotope": "115In", "quadrupole_coupling_size_MHz": 106, "highest_NQR_line_MHz": 17.7}, "Te1": {"Vzz_1e21_V_per_m2": -11.8, "asymmetry": 0.02}, "Te2": {"Vzz_1e21_V_per_m2": 59.5, "asymmetry": 0.11}}}, "structure": {"cell": {"a": 7.838, "b": 4.217, "c": 11.866, "beta": 94.67}, "sites": [["In", "4i", 0.0116, 0, 0.2472], ["Te", "4i", 0.3199, 0, 0.874], ["Te", "4i", 0.3913, 0, 0.4034]], "relaxed_in": "r²SCAN+rVV10", "starting_structure": "a calculated one from the Alexandria database"}, "ground_state": {"method": "r²SCAN+rVV10", "program": "dft", "energy_above_hull_meV_per_atom": 81, "magnetic_order": "none"}, "notes_on_the_results": {"notes": ["By Löwdin's projections, In's p orbital along the axis of Vzz holds 0.58 electrons, and the two across it 0.61 each on average. These counts move charge from anions to cations, so they compare only between sites with like neighbours, and to about 0.03 electron. In our tests an imbalance of under 0.2 electron followed the gradient poorly.", "At Te1 and Te2, a coarser mesh of k-points may change the gradient by up to a quarter, or by 0.04 × 10²¹ V/m² where it is small.", "The remaining notes are on the crystal's structure and ground state.", "The ground state's bands, in r²SCAN+rVV10, touch or overlap only slightly, and that functional can close a real gap."]}, "run_times": {"this_property": ["r²SCAN+rVV10 single point with electric field gradients, 2 runs (6 atoms): 17 s (960 k-points) and 25 s (2,166 k-points) on 16 vCPUs (AMD EPYC).", "r²SCAN+rVV10 single point (6 atoms, 540 k-points): 13 s on 16 vCPUs (AMD EPYC).", "Together these used 15 vCPU-minutes."]}}